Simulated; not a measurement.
{"formula": "Ca2ScPt2", "space_group": "C2/c", "property": "plasma frequency and Fermi velocity", "method": {"name": "r²SCAN", "program": "The DFT code and BoltzTraP2 26.3.1", "known_error": "In our tests on 28 metals, its plasma frequencies missed the measured ones by 13% in the median and were mostly too high, most of all in the magnets Fe and FeSn, at 1.7 and 2.6 times the measured."}, "notes": ["BoltzTraP2 interpolated the bands from 1813 irreducible k-points. The sums over the Fermi surface are at 300 K, without spin–orbit coupling. The plasma frequency is Drude's, unscreened. All electrons are taken to have one mean free path λ, which isn't calculated. Correlations that make electrons heavier are left out."], "structure": {"cell": {"a": 11.142, "b": 5.986, "c": 7.392, "beta": 101.86}, "sites": [["Ca", "8f", 0.1509, 0.1249, 0.1446], ["Sc", "4e", 0, 0.5765, 0.25], ["Pt", "8f", 0.1444, 0.3513, 0.5086]], "relaxed_in": "r²SCAN", "starting_structure": "a calculated one from the Alexandria database"}, "values": {"plasma_frequency_eV": 2.97, "rms_fermi_velocity_1e5_m_per_s": 3.89, "resistivity_times_mean_free_path_1e-16_ohm_m2": 23.5, "lowest_plasma_frequency_eV": 2.44, "highest_plasma_frequency_eV": 3.72, "resistivity_times_mean_free_path_along_best_axis_1e-16_ohm_m2": 15.8, "resistivity_times_mean_free_path_along_worst_axis_1e-16_ohm_m2": 32.6}, "ground_state": {"method": "r²SCAN", "program": "dft", "energy_above_hull_meV_per_atom": 55, "magnetic_order": "none"}, "notes_on_the_results": {"notes": ["The plasma frequency is 3.72 eV at 9° from [10−1], 2.58 along b and 2.44 at 14° from [101], with a root mean square of 2.97. On their own k-mesh, these sums have 0.54 states per eV and atom at the Fermi level.", "The resistivity times λ is 15.8 × 10⁻¹⁶ Ω m² at 10° from [10−1], 30.0 along b and 32.6 at 14° from [101], with a harmonic mean of 23.5."]}, "run_times": {"this_property": ["r²SCAN single point with band energies, 8 runs (10 atoms, 240 k-points): from 15 s (bands at 112 k-points) to 34 s (bands at 906 k-points) on 16 vCPUs (AMD EPYC), summing to 3.0 min.", "BoltzTraP2, band interpolation and Boltzmann transport, 4 runs (10 atoms, 6 bands): from 4 s (112 irreducible k-points) to 22 s (1,813 irreducible k-points) on 4 vCPUs (AMD EPYC), summing to 37 s.", "Together these used 50 vCPU-minutes."]}}